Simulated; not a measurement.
{"material": "amorphous SiO₂/largely crystalline HfO₂ with an oxide layer of 50% Ce and 50% Sn", "family": "dipole layers between amorphous silica and largely crystalline hafnia", "design": {"dopant": "Sn", "codopant": "Ce", "share": 50}, "added_cations_1e14_per_cm2": {"Ce": 3.63, "Sn": 3.63}, "method": "Learned potentials made this structure. NEP89 quenched the two films, and PET-MAD relaxed them, and then, with every mass set to 25 u, melted the middle of the stack at 5000 K, held it at 3200 K for 4.5 ps, cooled it to 1400 K in 9 ps and then to 100 K, and relaxed it. r²SCAN at 500 eV (PAW, Γ point, dipole correction) then relaxed it for up to 12 steps, towards 0.12 eV/Å. Atoms tagged 0 stayed where the potentials put them, and those tagged 2 moved as one body. The undoped stacks' and crystalline oxides' values were calculated beforehand in the DFT code, with the same PAW files. A threshold shift is the vacuum step of a blank, which is the same stack with a layer of HfO₂, less this stack's.", "check_against_measurements": "This method missed its check: for six elements, differences between mean shifts were 0.32 V off, where 0.25 was allowed and predicting no change gives 0.44. That supports a large change's direction, and not its size. The other quantities are unchecked. No measured shift was compared for Ce. No measured shift was compared for Sn.", "limits": "There is no silicon channel, gate metal or fixed charge, and the layer was put at the interface by hand. The potentials have no explicit long-range electrostatics. PET-MAD's energies favour large dipoles more than r²SCAN's do, so it probably exaggerates differences between layers. The slab's free faces can set its gap. The melt's height is fixed by an assumed volume for each oxide, which the added thickness mostly repeats.", "note": "This is one small glass. Its step scatters from glass to glass by 0.6 to 1.2 V, depending on the layer, so only the mean of many is a prediction. A state's shares are as the DFT code divides it among the atoms, and another division would give other shares.", "zero_of_the_shifts": "The blank only adds HfO₂ to HfO₂, which should shift nothing, yet its vacuum step lies 0.26 ± 0.05 V from that of the stack with no layer, for an unknown cause. So the zero of these shifts is unsure by about that much, and those from the blank were mostly more negative than the measured ones.", "threshold_shift_of_all_cells_V": {"mean": -0.331, "standard_error": 0.055, "cells": 119, "mean_from_the_stack_with_no_layer": -0.073}, "r2SCAN": {"vacuum_step_hafnia_less_silica_eV": -1.061, "slab_gap_eV": 0.904, "highest_filled_state_shares": {"O": 0.95, "Si": 0.0, "Hf": 0.05, "Sn": 0.0, "Ce": 0.0}, "lowest_empty_state_shares": {"O": 0.04, "Si": 0.0, "Hf": 0.0, "Sn": 0.0, "Ce": 0.96}, "threshold_shift_V": -0.556, "largest_force_left_eV_per_angstrom": 0.109, "dopants": {"Ce": {"effective_coordination_number": 4.78, "oxygen_bond_angstrom": 2.221, "share_of_its_oxygens_on_Si": 0.33, "share_of_its_oxygens_on_Hf": 0.61}, "Sn": {"effective_coordination_number": 5.14, "oxygen_bond_angstrom": 2.013, "share_of_its_oxygens_on_Si": 0.57, "share_of_its_oxygens_on_Hf": 0.48}}, "Si_O_Si_bridges": 39, "oxygens_on_one_Si": 18, "O_O_bonds": 0}, "structure_from_the_learned_potentials": {"cell_angstrom": [10.5, 10.5, 29.0], "elements": "O O O O Si O Si O O O O O Si O O Si Si Si O Si Si O O O Si O Si O O Si O O O Si O O O O O Si Si O O Si O O O O O Si Si O O O O O O Si Si O Si O O O Si Si O O Si O O Si O O Hf Hf O O O O O O O O O Hf Hf O Hf O Hf Hf Hf Hf O O Hf O Hf O O O O O O O O Hf Hf O Hf Hf Hf O O O Hf O O O O O O Hf O Hf O O O O O O Hf Hf O O O Hf O O O O Hf Hf O O Sn Ce O O O Ce O O O Sn O Sn O O Sn Ce O O Ce O O O", "tags": "101100001101111010111001000011101101111100010001011101000000111001010010112112121122211212111222212212111212222211222221211211111212212111122212111111111111111111111111", "positions_angstrom": [[2.608, 5.576, 10.277], [8.443, 6.073, 7.656], [6.988, 6.917, 11.967], [5.043, 10.36, 11.344], [9.724, 2.888, 8.137], [2.887, 0.908, 7.841], [4.263, 3.494, 6.809], [10.034, 6.24, 5.646], [0.678, 8.926, 10.034], [1.255, 1.991, 12.47], [4.219, 4.968, 6.142], [9.465, 5.775, 10.716], [3.688, 1.765, 9.036], [6.838, 9.218, 13.462], [0.364, 4.776, 12.728], [7.697, 0.242, 5.667], [2.821, 2.19, 12.142], [8.454, 5.959, 6.022], [6.86, 9.769, 9.704], [4.933, 8.13, 15.089], [7.081, 7.599, 13.436], [3.634, 6.554, 8.004], [2.22, 6.694, 5.84], [9.548, 0.514, 11.501], [1.938, 1.7, 6.755], [7.77, 4.581, 5.432], [6.352, 8.117, 5.926], [4.83, 7.526, 5.782], [7.299, 5.23, 9.743], [6.058, 0.503, 10.312], [9.067, 3.2, 11.453], [3.028, 2.708, 6.053], [8.918, 8.754, 8.756], [8.814, 5.439, 9.174], [8.655, 2.882, 6.949], [9.185, 1.85, 9.255], [5.897, 6.993, 14.438], [0.443, 7.483, 15.086], [3.054, 1.924, 10.528], [8.787, 1.737, 10.819], [7.491, 9.409, 8.31], [9.236, 10.458, 5.223], [0.541, 7.594, 7.74], [1.881, 8.575, 11.055], [6.641, 9.567, 5.194], [3.904, 3.24, 8.401], [10.012, 4.357, 8.772], [8.519, 7.412, 14.158], [6.643, 8.289, 7.509], [3.623, 6.662, 9.618], [6.34, 5.766, 10.97], [3.136, 8.148, 10.137], [7.672, 0.173, 7.301], [9.16, 5.836, 16.214], [0.144, 10.117, 7.508], [0.609, 8.67, 5.339], [5.844, 3.1, 6.638], [0.024, 8.908, 8.588], [0.727, 7.261, 6.14], [7.322, 1.73, 5.114], [9.427, 4.701, 11.992], [3.773, 1.414, 13.194], [5.098, 6.463, 10.218], [1.306, 0.767, 5.583], [0.179, 10.134, 5.878], [9.392, 7.324, 15.537], [0.671, 2.4, 7.556], [8.458, 4.749, 13.32], [3.73, 6.478, 6.406], [7.495, 7.1, 5.38], [5.182, 1.161, 9.136], [7.357, 3.101, 6.021], [10.383, 3.87, 18.038], [2.388, 2.478, 19.119], [7.424, 7.17, 23.457], [1.018, 3.655, 19.762], [3.416, 2.303, 16.3], [8.571, 1.92, 23.885], [7.55, 1.93, 19.902], [8.898, 3.671, 22.072], [2.993, 5.069, 16.771], [7.559, 8.938, 19.995], [3.321, 5.416, 23.883], [0.924, 3.667, 21.88], [0.885, 8.919, 23.838], [9.114, 2.063, 18.467], [3.208, 4.075, 15.145], [8.573, 8.918, 23.886], [6.395, 3.666, 19.744], [6.172, 3.672, 21.873], [2.135, 7.992, 14.315], [1.669, 1.14, 16.115], [1.049, 7.094, 19.77], [7.424, 3.67, 23.459], [3.327, 8.923, 23.882], [6.131, 8.921, 23.827], [4.763, 8.922, 22.352], [7.144, 1.538, 10.981], [10.015, 8.92, 22.363], [3.326, 1.92, 23.881], [1.554, 10.175, 14.693], [3.643, 3.67, 22.064], [2.687, 5.945, 14.05], [7.821, 7.142, 18.277], [10.355, 1.444, 16.867], [3.647, 7.17, 22.072], [2.717, 0.179, 17.574], [4.763, 1.922, 22.352], [7.427, 0.169, 23.459], [0.882, 1.921, 23.84], [10.014, 1.921, 22.364], [2.176, 3.668, 23.462], [6.531, 0.195, 19.81], [10.348, 8.784, 20.113], [8.896, 7.173, 22.067], [6.126, 5.421, 23.829], [2.176, 7.17, 23.463], [6.173, 7.168, 21.871], [0.926, 7.173, 21.878], [2.232, 5.302, 19.734], [3.646, 0.173, 22.065], [4.949, 3.775, 18.281], [5.385, 0.375, 18.155], [2.181, 0.17, 23.464], [1.347, 3.009, 15.09], [6.42, 7.152, 19.781], [7.863, 3.664, 18.127], [10.181, 2.116, 20.13], [6.348, 1.177, 14.231], [0.879, 5.424, 23.831], [8.28, 2.641, 15.203], [8.569, 5.423, 23.882], [4.76, 5.42, 22.354], [4.017, 1.942, 18.245], [6.13, 1.923, 23.826], [5.03, 8.948, 20.107], [10.205, 5.433, 20.201], [8.964, 5.449, 18.468], [7.527, 5.372, 19.977], [8.899, 0.17, 22.073], [0.925, 0.169, 21.883], [6.174, 0.169, 21.873], [3.798, 5.596, 18.496], [10.01, 5.423, 22.358], [5.2, 7.028, 18.131], [2.713, 7.572, 18.764], [0.421, 0.305, 12.941], [4.105, 9.002, 17.967], [8.986, 8.664, 16.413], [9.417, 0.127, 14.219], [10.37, 7.072, 18.188], [9.871, 3.844, 15.349], [4.119, 8.844, 13.795], [3.522, 7.773, 15.862], [5.687, 9.212, 16.004], [5.144, 10.464, 13.249], [5.94, 4.496, 11.868], [9.04, 8.746, 18.544], [3.127, 3.735, 12.632], [1.639, 7.422, 12.226], [2.14, 5.405, 12.179], [6.614, 3.406, 13.591], [1.942, 9.813, 12.081], [5.023, 1.922, 20.194], [7.863, 0.06, 15.462], [5.171, 4.035, 14.82], [5.014, 5.464, 20.241], [8.269, 0.142, 18.127]]}, "structure_after_r2SCAN": {"cell_angstrom": [10.5, 10.5, 29.0], "elements": "O O O O Si O Si O O O O O Si O O Si Si Si O Si Si O O O Si O Si O O Si O O O Si O O O O O Si Si O O Si O O O O O Si Si O O O O O O Si Si O Si O O O Si Si O O Si O O Si O O Hf Hf O O O O O O O O O Hf Hf O Hf O Hf Hf Hf Hf O O Hf O Hf O O O O O O O O Hf Hf O Hf Hf Hf O O O Hf O O O O O O Hf O Hf O O O O O O Hf Hf O O O Hf O O O O Hf Hf O O Sn Ce O O O Ce O O O Sn O Sn O O Sn Ce O O Ce O O O", "tags": "101100001101111010111001000011101101111100010001011101000000111001010010112112121122211212111222212212111212222211222221211211111212212111122212111111111111111111111111", "positions_angstrom": [[2.668, 5.532, 10.198], [8.443, 6.073, 7.656], [7.032, 7.032, 11.828], [4.977, 10.506, 11.269], [9.724, 2.888, 8.137], [2.887, 0.908, 7.841], [4.263, 3.494, 6.809], [10.034, 6.24, 5.646], [0.69, 9.07, 10.009], [1.262, 2.03, 12.271], [4.219, 4.968, 6.142], [9.454, 5.791, 10.681], [3.726, 1.753, 8.997], [6.898, 9.435, 13.191], [0.392, 4.728, 12.636], [7.697, 0.242, 5.667], [2.852, 2.208, 12.085], [8.454, 5.959, 6.022], [6.843, 9.752, 9.704], [4.896, 8.286, 14.832], [7.142, 7.827, 13.234], [3.634, 6.554, 8.004], [2.22, 6.694, 5.84], [9.53, 0.503, 11.441], [1.938, 1.7, 6.755], [7.77, 4.581, 5.432], [6.352, 8.117, 5.926], [4.83, 7.526, 5.782], [7.29, 5.229, 9.711], [6.056, 0.528, 10.241], [9.017, 3.207, 11.478], [3.028, 2.708, 6.053], [8.919, 8.745, 8.762], [8.808, 5.438, 9.152], [8.655, 2.882, 6.949], [9.192, 1.864, 9.252], [6.018, 7.227, 14.319], [0.464, 7.685, 14.892], [3.132, 1.926, 10.496], [8.76, 1.752, 10.799], [7.491, 9.409, 8.31], [9.236, 10.458, 5.223], [0.541, 7.594, 7.74], [1.814, 8.534, 11.006], [6.641, 9.567, 5.194], [3.904, 3.24, 8.401], [10.012, 4.357, 8.772], [8.62, 7.656, 13.858], [6.643, 8.289, 7.509], [3.635, 6.68, 9.593], [6.352, 5.857, 10.904], [3.094, 8.146, 10.118], [7.672, 0.173, 7.301], [9.076, 6.133, 15.96], [0.144, 10.117, 7.508], [0.609, 8.67, 5.339], [5.844, 3.1, 6.638], [0.024, 8.908, 8.588], [0.727, 7.261, 6.14], [7.322, 1.73, 5.114], [9.441, 4.715, 11.942], [3.656, 1.367, 13.2], [5.121, 6.565, 10.165], [1.306, 0.767, 5.583], [0.179, 10.134, 5.878], [9.4, 7.605, 15.288], [0.671, 2.4, 7.556], [8.51, 4.86, 13.289], [3.73, 6.478, 6.406], [7.495, 7.1, 5.38], [5.221, 1.151, 9.017], [7.357, 3.101, 6.021], [10.259, 4.248, 17.694], [2.261, 2.888, 18.764], [7.302, 7.584, 23.12], [0.913, 4.06, 19.442], [3.386, 2.511, 16.021], [8.45, 2.335, 23.548], [7.423, 2.304, 19.561], [8.776, 4.086, 21.735], [2.773, 5.309, 16.558], [7.463, 9.343, 19.654], [3.2, 5.831, 23.546], [0.802, 4.082, 21.542], [0.763, 9.334, 23.501], [8.979, 2.458, 18.177], [3.173, 4.299, 14.986], [8.451, 9.333, 23.548], [6.288, 4.081, 19.423], [6.051, 4.087, 21.536], [2.119, 8.16, 14.015], [1.608, 1.394, 15.921], [0.958, 7.48, 19.451], [7.302, 4.085, 23.122], [3.206, 9.338, 23.545], [6.01, 9.336, 23.49], [4.642, 9.337, 22.015], [7.132, 1.566, 10.9], [9.894, 9.335, 22.026], [3.205, 2.335, 23.544], [1.5, 10.351, 14.611], [3.521, 4.085, 21.727], [2.733, 6.093, 13.84], [7.713, 7.553, 17.952], [10.314, 1.798, 16.662], [3.526, 7.585, 21.735], [2.596, 0.514, 17.429], [4.641, 2.337, 22.015], [7.305, 0.583, 23.122], [0.761, 2.336, 23.503], [9.893, 2.336, 22.027], [2.055, 4.083, 23.125], [6.407, 0.569, 19.492], [10.255, 9.189, 19.773], [8.774, 7.588, 21.73], [6.005, 5.836, 23.492], [2.055, 7.585, 23.126], [6.052, 7.583, 21.534], [0.804, 7.588, 21.541], [2.126, 5.698, 19.443], [3.525, 0.588, 21.728], [4.842, 4.153, 17.974], [5.311, 0.74, 17.8], [2.06, 0.584, 23.127], [1.278, 3.256, 14.903], [6.3, 7.557, 19.453], [7.752, 4.09, 17.862], [10.057, 2.538, 19.802], [6.349, 1.436, 13.994], [0.757, 5.839, 23.494], [8.141, 2.872, 15.328], [8.448, 5.838, 23.545], [4.639, 5.834, 22.017], [3.934, 2.31, 17.994], [6.009, 2.338, 23.489], [4.921, 9.347, 19.76], [10.098, 5.836, 19.859], [8.839, 5.857, 18.174], [7.407, 5.799, 19.674], [8.778, 0.585, 21.736], [0.804, 0.584, 21.546], [6.053, 0.584, 21.535], [3.676, 5.987, 18.186], [9.889, 5.838, 22.021], [5.106, 7.406, 17.787], [2.61, 7.93, 18.422], [0.403, 0.41, 12.865], [4.006, 9.369, 17.626], [8.945, 8.984, 16.089], [9.412, 0.66, 14.132], [10.277, 7.462, 17.863], [9.86, 4.064, 15.279], [4.133, 8.844, 13.448], [3.495, 7.958, 15.612], [5.518, 9.6, 15.56], [5.161, 10.568, 13.176], [5.92, 4.632, 11.85], [8.961, 9.122, 18.229], [3.165, 3.748, 12.588], [1.463, 7.322, 12.039], [2.139, 5.386, 12.061], [6.594, 3.66, 13.623], [1.846, 9.629, 12.218], [4.911, 2.302, 19.867], [7.826, 0.455, 15.332], [5.147, 4.349, 14.81], [4.896, 5.871, 19.9], [8.176, 0.513, 17.766]]}, "run_times": ["melt and quench of 2 cells with the learned potential PET-MAD, 64 runs (168 atoms): 2,200 to 5,643 s each on 4 vCPUs (AMD EPYC, Intel Xeon).", "r²SCAN relaxation, 127 runs (168 atoms): 482 to 7,716 s each on 16 vCPUs (AMD EPYC, Intel Xeon).", "HSE06 single point, 4 runs (168 atoms): 494 to 1,278 s each on 16 vCPUs (AMD EPYC, Intel Xeon)."]}